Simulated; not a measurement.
{"formula": "KGdMo2O8", "space_group": "P-1", "property": "dielectric response", "method": {"name": "r²SCAN finite displacements for the vibrations and the Born charges, by forces and Berry phases, and HSE06 perturbation theory for the electronic permittivity, at 0 K, in its magnetic order", "program": "dft", "known_error": "In our tests of this method on magnetic insulators in which HSE06 gave a value, most of them with a U, the electronic permittivity was typically 5% from the measured one (12 crystals, whose mean errors reached 10%), and the static one typically 7% (15, many measured at room temperature, whose mean errors reached 21%)."}, "notes": ["Perturbation theory here doesn't take r²SCAN with spin, so the electronic permittivity is HSE06's, on the same structure.", "The indices and the reflectance, at normal incidence, hold well below the gap and above the vibrations, and the polarisability is by Clausius and Mossotti's relation. A single permittivity is a mean over directions, and the single index and the reflectance follow from the mean electronic permittivity. The principal indices are listed lowest first, and the birefringence is their spread.", "Tensors have x along a and y in the plane of a and b, and a Born tensor is that of the atom at its site's listed position, with a row for each direction of the field. An element's sites are numbered in the structure's order.", "The listed frequencies are harmonic, at Γ and transverse, with each degenerate set given once. Stability away from Γ wasn't calculated.", "The remaining notes are on the crystal's structure and ground state.", "In a wide-gap oxide of Ti, V, Nb, Ta, Mo or W, the gap in r²SCAN is typically 0 to 15% below the measured edge of absorption, by our tests.", "r²SCAN can choose the wrong magnetic order, or give one to a crystal that really has none."], "caution": "The crystal's structure or ground state is in some doubt; see the notes after the results.", "structure": {"cell": {"a": 5.286, "b": 6.914, "c": 10.677, "alpha": 93.98, "beta": 103, "gamma": 112.46}, "sites": [["K", "2i", 0.19, 0.3055, 0.0567], ["Gd", "2i", 0.3075, 0.1866, 0.4382], ["Mo", "2i", 0.0424, 0.4279, 0.6714], ["Mo", "2i", 0.4249, 0.0618, 0.7832], ["O", "2i", 0.0544, 0.3573, 0.306], ["O", "2i", 0.175, 0.0595, 0.6295], ["O", "2i", 0.2387, 0.4102, 0.8185], ["O", "2i", 0.2544, 1.0018, 0.9042], ["O", "2i", 0.2727, 0.8124, 0.4147], ["O", "2i", 0.2827, 0.4831, 0.5679], ["O", "2i", 0.2882, 0.6945, 0.1579], ["O", "2i", 0.4301, 0.1267, 0.2493]], "relaxed_in": "r²SCAN", "starting_structure": "a calculated one from the Materials Project"}, "values": {"static_permittivity": 10.0, "electronic_permittivity": 3.43, "ionic_permittivity": 6.57, "refractive_index": 1.85, "principal_refractive_indices": [1.8, 1.869, 1.889], "birefringence": 0.089, "reflectance_below_the_gap": 0.089, "electronic_polarisability_Å3_per_formula_unit": 18.5, "static_permittivity_tensor": [[12.5, 0.41, -0.76], [0.41, 9.39, -0.07], [-0.76, -0.07, 8.09]], "electronic_permittivity_tensor": [[3.56, 0, -0.05], [0, 3.49, -0.01], [-0.05, -0.01, 3.25]], "born_charges_e": [{"site": "K", "mean": 1.44, "tensor": [[1.27, 0.04, 0.07], [-0.02, 1.28, 0.09], [-0.12, 0.07, 1.78]]}, {"site": "Gd", "mean": 4.26, "tensor": [[4.97, 0.08, -0.08], [-0.2, 4.29, 0.08], [-0.22, 0.14, 3.52]]}, {"site": "Mo1", "mean": 4.43, "tensor": [[4.82, 0.08, -0.52], [0.23, 4.88, -0.39], [0.16, -0.22, 3.59]]}, {"site": "Mo2", "mean": 4.28, "tensor": [[4.4, -0.32, -0.13], [0.08, 4.39, 0.07], [-0.11, -0.07, 4.05]]}, {"site": "O1", "mean": -1.86, "tensor": [[-2.08, 1.26, -0.03], [1.34, -2.72, 0.14], [-0.03, -0.03, -0.78]]}, {"site": "O2", "mean": -2.11, "tensor": [[-2.2, -0.04, -1.1], [-0.14, -1.61, 0.28], [-0.91, 0.24, -2.51]]}, {"site": "O3", "mean": -1.41, "tensor": [[-1.21, 0.31, -0.7], [0.21, -0.96, 0.58], [-0.69, 0.34, -2.07]]}, {"site": "O4", "mean": -1.55, "tensor": [[-1.49, -0.37, 0.95], [-0.41, -1.03, 0.45], [0.99, 0.68, -2.13]]}, {"site": "O5", "mean": -2.05, "tensor": [[-2.05, -0.8, -0.64], [-0.78, -2.64, -0.76], [-0.57, -0.55, -1.47]]}, {"site": "O6", "mean": -2.02, "tensor": [[-2.74, -0.43, 1.28], [-0.58, -1.78, 0.37], [0.96, 0.23, -1.54]]}, {"site": "O7", "mean": -1.51, "tensor": [[-1.25, -0.77, -0.08], [-0.78, -2.24, -0.43], [-0.21, -0.37, -1.05]]}, {"site": "O8", "mean": -1.9, "tensor": [[-2.46, 0.95, 0.97], [1.05, -1.85, -0.48], [0.74, -0.46, -1.4]]}], "infrared_active_frequencies_cm-1": [56, 98, 115, 123, 129, 135, 147, 153, 156, 163, 165, 188, 206, 251, 255, 278, 296, 306, 340, 362, 374, 380, 411, 420, 460, 684, 693, 765, 791, 852, 903, 940, 950], "permittivity_that_each_adds": [0.56, 0.13, 0.15, 0.24, 0.6, 0.66, 1.09, 0.28, 0.22, 0.38, 0.01, 0.09, 0.09, 0.05, 0.16, 0.21, 0.26, 0.04, 0.09, 0.04, 0.02, 0.07, 0.04, 0.05, 0.01, 0.29, 0.18, 0.14, 0.22, 0.09, 0.07, 0.04, 0.02], "other_optical_frequencies_cm-1": [68, 83, 98, 105, 106, 112, 131, 133, 141, 143, 148, 161, 171, 186, 205, 221, 245, 259, 280, 304, 324, 337, 353, 383, 396, 401, 407, 408, 719, 728, 766, 810, 869, 910, 947, 974], "highest_polar_longitudinal_frequency_cm-1": 980}, "ground_state": {"method": "r²SCAN", "program": "dft", "energy_above_hull_meV_per_atom": 0, "magnetic_order": "antiferromagnetic", "kind_of_order_is_decided_in_this_method": false}, "notes_on_the_results": {"notes": ["Of the 6.57 that the ions add to the mean permittivity, 1.09 comes from the vibration at 147 cm⁻¹ (kinetic energy 34% Gd, 26% O, 24% Mo and 15% K), 0.66 from that at 135 cm⁻¹ (37% Mo, 28% O, 22% Gd and 13% K) and 0.60 from that at 129 cm⁻¹ (43% O, 31% Mo, 14% K and 12% Gd). The lowest vibration that adds 0.1 or more is at 56 cm⁻¹ (41% Mo, 37% O, 12% K and 10% Gd), and adds 0.56. The polar vibrations' mean frequency, weighted by what each adds and taken over inverse squares, is 129 cm⁻¹.", "The lowest optical vibration's kinetic energy is 41% Mo, 37% O, 12% K and 10% Gd, and the highest one's 86% O and 14% Mo.", "The structure's symmetry forbids piezoelectricity.", "For comparison, the crystal was relaxed again and calculated wholly in PBEsol, with a U of 4.38 eV on Mo. Its volume there is 1.5% smaller. Its gap on the k-mesh is then 3.25 eV. That gives a mean electronic permittivity of 3.93 and a static one of 12.3, with the lowest vibration at 55 cm⁻¹. That relaxation, and any run in PBEsol with phonons or Berry phases, count in this record's times, but not in its values.", "The remaining notes are on the crystal's structure and ground state.", "The magnetic order is undecided, since the lowest states are too close to rank with confidence."]}, "run_times": {"this_property": ["r²SCAN finite-difference Γ-point phonons with their ground state (24 atoms, 30 k-points, spin-polarised): 26 min on 16 vCPUs (AMD EPYC).", "r²SCAN single point with Berry-phase polarisation, 73 runs (24 atoms, 60 k-points, spin-polarised): 22 to 46 s each on 16 vCPUs (AMD EPYC), summing to 42 min.", "HSE06 single point (24 atoms, 12 k-points, spin-polarised): 47 s on 16 vCPUs (AMD EPYC).", "HSE06 DFPT permittivity and Born charges with their ground state (24 atoms, 12 k-points, further k-points of its own for the field's response, spin-polarised): 6.3 min on 32 vCPUs (AMD EPYC).", "PBEsol+U single point (24 atoms, 30 k-points, spin-polarised): 37 s on 4 vCPUs (AMD EPYC).", "PBEsol+U single point (24 atoms, 126 k-points, spin-polarised): 49 s on 16 vCPUs (AMD EPYC).", "PBEsol+U relaxation (24 atoms, 30 k-points, spin-polarised, 8 steps): 26 s on 16 vCPUs (AMD EPYC).", "PBEsol+U single point with band energies, 2 runs (24 atoms, 126 k-points, spin-polarised): 64 s (bands at 68 k-points) and 98 s (bands at 116 k-points) on 16 vCPUs (AMD EPYC).", "PBEsol+U DFPT Γ-point phonons, permittivity and Born charges with their ground state (24 atoms, 32 k-points, further k-points of its own for the field's response, spin-polarised): 3.4 min on 16 vCPUs (AMD EPYC).", "Together these used 24 vCPU-hours."]}}